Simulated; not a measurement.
{"step": "CH3CNCH3* → CH3CNCH2* + H*", "face": "CoSi₂(110)", "about": "Part of a network of reactions for the thermal atomic layer deposition of CoSi2 on itself. The slab was cut from the crystal at rev-vdW-DF2's lattice (a = 5.349 Å), and is 7.6 Å thick, with its lowest 60% of atoms held and Co and Si outermost. In rev-vdW-DF2 its surface energy is 16% above that of the lowest face that was tried, (111), at chemical potentials midway between those of the film's equilibria with its two neighbouring solids. In rev-vdW-DF2's tests of this slab with Cl, CO and an adatom, a finer k-mesh than the energies' moved an energy of adsorption by up to 0.03 eV (1.8%), a wider cell (where the site was the same) by 0.02 eV (1.3%), and more held layers by 0.03 eV (1.8%), where the percentages are of those energies' mean size.", "method": "Plane-wave PAW DFT in our DFT code. rev-vdW-DF2 made the structures and vibrations, from starts that learned potentials proposed, and r²SCAN+rVV10, optB88-vdW and RPBE are single points on those structures. optB88-vdW is close kin to rev-vdW-DF2, so their agreement shows little, and RPBE has no dispersion, so it binds large fragments too weakly. A star marks what is adsorbed. Each fragment is alone in its cell on a clean face, where a film that grows is crowded and rough. Energies are electronic, with no zero-point energy unless they say so. The slab is Co30Si60, with its lowest 54 atoms held, in a cell of 1.21 nm² by 25 Å, with a dipole correction. Its k-mesh is 2×2 shifted for structures and 3×3 shifted for energies, which are extrapolated from a Gaussian smearing of 0.2 eV. Each energy had a search for lower electronic states. rev-vdW-DF2's also tested for a magnet, and the other methods have spin only where it found one. Wavenumbers are with the slab held still, so by the reduced mass the stretch of a bond to one of its atoms is too low, by up to about half where that atom is much the lighter. Reactants and products are each at their lowest found, and apart, from runs that aren't among those timed here. Atoms count as bonded within 1.22 times the sum of their covalent radii plus 0.1 Å, and hollows of different stacking aren't told apart.", "search": "The learned potential PET-MAD began 18 scans and 40 guesses with the bonds half made, and refined the lowest, which it also tried at 24 other places. Another learned potential climbed from 32 copies of the lowest tops. DFT tried 1 of the lowest paths, and a lower one may exist. Moves between sites and conformers are taken to be faster than the step. One calculator jumped between all these structures, which is the likely cause of any warning on its trajectory's energy.", "known_errors": ["Against 15 barriers of small molecules on Ru, Rh, Ir and NiAl, derived from measurements (three are those of functionals that match molecular beams, one of them RPBE), the mean absolute error was 0.41 eV (46% of the mean size) in rev-vdW-DF2, 0.50 (55%) in r²SCAN+rVV10, 0.35 (39%) in optB88-vdW and 0.16 (18%) in RPBE. On average rev-vdW-DF2 put the 7 from the gas 0.56 eV (77%) too low, the 5 splittings on the surface 0.29 eV (31%) too low and the 3 recombinations 0.28 eV (22%) too high. In rev-vdW-DF2, 29 differences between them of over 0.2 eV (0.87 on average) were 58% off, and 86% had the right sign. So rev-vdW-DF2 missed our pass mark (0.2 eV and 25%, with differences under 50% off and 85% right in sign). RPBE met it. Trends between faces are barely tested. No measured case had a halogen, a precursor or a large ligand, or was on Mo or a silicide.", "A random 162 steps were searched again on PET-MAD alone, about three times as hard and from another seed. In rev-vdW-DF2 its top was over 0.1 eV lower (about 14% of a typical barrier) in 24, and that much higher in 11. Only 10 of the lower ones were converged saddles that lead to the products, and those were at most 0.5 eV lower.", "As a test of the program alone, VASP made r²SCAN+rVV10 single points on the same structures for 1099 steps of smaller fragments without spin. Its barriers differed from our DFT code's by a mean 0.004 eV (0.6% of their mean size), and by at most 0.03."], "outcome": "The top is a saddle that was converged on DFT's forces, with a negative curvature along its mode. DFT relaxations from its two sides gave the structures before and after it. Those could stop at 0.05 eV/Å, so either may be a shelf and no true minimum.", "top_above_the_reactants_eV": {"rev-vdW-DF2": 1.13, "r²SCAN+rVV10": 1.1, "optB88-vdW": 1.23, "RPBE": 1.31, "range": "0.21 eV, 18% of their mean size (0.13 eV without RPBE)"}, "reaction_energy_eV": {"rev-vdW-DF2": 0.4, "r²SCAN+rVV10": 0.26, "optB88-vdW": 0.48, "RPBE": 0.57, "range": "0.31 eV, 73% of their mean size (0.22 eV without RPBE)", "signs": "agree"}, "rates": {"about": "By transition-state theory, at kT/h over the highest in free energy of the top and the two sides, with no tunnelling, diffusion or count of equivalent paths. Where two fragments meet, a constant is per site, and is to be multiplied by both coverages. The adsorbate's atoms vibrate harmonically on a rigid slab, with imaginary modes and those under 50 cm⁻¹ raised to that, which understates the entropy of what is loosely bound.", "°C": [200, 300, 400], "forward": {"rev-vdW-DF2_zero_point_change_to_the_top_eV": -0.15, "rev-vdW-DF2_prefactor_over_the_top_at_300_°C_per_s": "1.7e+12", "log10_rate_constant_per_s": {"rev-vdW-DF2": [1.8, 3.7, 5.0], "r²SCAN+rVV10": [2.1, 3.9, 5.2], "optB88-vdW": [0.7, 2.8, 4.2], "RPBE": [-0.2, 2.0, 3.6], "range": [2.3, 1.9, 1.6], "range_without_RPBE": [1.4, 1.1, 1.0]}}, "backward": {"rev-vdW-DF2_zero_point_change_to_the_top_eV": -0.02, "rev-vdW-DF2_prefactor_over_the_top_at_300_°C_per_s": "1.0e+13", "log10_rate_constant_per_s": {"rev-vdW-DF2": [5.4, 6.7, 7.7], "r²SCAN+rVV10": [4.1, 5.7, 6.8], "optB88-vdW": [5.1, 6.6, 7.6], "RPBE": [5.3, 6.7, 7.7], "range": [1.3, 1.0, 0.9], "range_without_RPBE": [1.3, 1.0, 0.9]}}}, "in_rev-vdW-DF2": {"apart": {"CH3CNCH3*": "C to 1 Si; N to 1 Si", "CH3CNCH2*": "C to 1 Si; N to 1 Si; C to 1 Co", "H*": "H to 1 Co and 1 Si"}, "along_the_path": {"before": {"eV_against_the_top_on_the_structures_mesh": -1.14, "parting_C7–H9_Å": 1.1, "bonded": "C to 1 Si; N to 1 Si"}, "top": {"eV_against_the_top_on_the_structures_mesh": 0.0, "parting_C7–H9_Å": 1.58, "bonded": "C to 1 Si; N to 1 Si; C to 1 Co; H to 1 Co"}, "after": {"eV_against_the_top_on_the_structures_mesh": -0.5, "parting_C7–H9_Å": 2.61, "bonded": "C to 1 Si; N to 1 Si; C to 1 Co; H to 1 Co and 1 Si"}}, "at_the_top": {"bonds_to_the_slab_Å": {"C5–Si(s)": [1.92], "N6–Si(s)": [1.82], "C7–Co(s)": [2.17], "H9–Co(s)": [1.51]}, "own_bonds_Å": {"C1–C5": 1.5, "C5–N6": 1.32, "N6–C7": 1.47}, "bader_charge_e": -1.15, "bader_charges_e": {"C1": 0.02, "C5": -0.06, "N6": -1.41, "C7": 0.17}, "work_function_eV": {"clean": 5.09, "with_it": 4.35}, "d_band_centre_of_the_bonded_atoms_when_clean_eV": -1.17, "largest_move_of_a_slab_atom_Å": 0.27, "wavenumbers_cm-1": "824i 97 147 171 210 275 301 321 366 441 496 689 802 922 965 1005 1107 1160 1196 1340 1401 1410 1414 1439 1946 2919 2965 2974 3020 3035", "structure_Å": "C1 0.00 0.00 2.83; H2 0.95 0.55 2.86; H3 0.23 -1.07 2.92; H4 -0.61 0.28 3.71; C5 -0.74 0.31 1.57; N6 -1.99 -0.08 1.39; C7 -2.73 -1.15 2.07; H8 -2.09 -1.68 2.78; H9 -3.50 -2.46 1.62; H10 -3.61 -0.72 2.58; Si(s) -0.04 1.16 0.00; Si(s) -2.83 0.29 -0.18; Co(s) -3.32 -2.03 0.18"}}, "run_times": ["a search for a fragment's poses with the learned potential PET-MAD (100 atoms): 688 s on 16 vCPUs (AMD EPYC).", "a search for a step's saddles with the learned potential PET-MAD (100 atoms): 1,539 s on 16 vCPUs (AMD EPYC).", "rev-vdW-DF2 search for a saddle and its ends in our DFT code, with the learned potential PET-MAD choosing the steps (100 atoms): 1,037 s on 16 vCPUs (Intel Xeon).", "rev-vdW-DF2 relaxation of a slab in our DFT code (90 atoms): 25 s on 16 vCPUs (AMD EPYC).", "rev-vdW-DF2 single point on a slab in our DFT code, with a search for lower electronic states, 3 runs (90 to 100 atoms): 59 to 972 s each on 16 vCPUs (AMD EPYC, Intel Xeon).", "r²SCAN+rVV10 single point on a slab in our DFT code, with a search for lower electronic states, 2 runs (90 to 100 atoms): 132 to 193 s each on 16 vCPUs (AMD EPYC).", "optB88-vdW single point on a slab in our DFT code, with a search for lower electronic states, 2 runs (90 to 100 atoms): 61 to 154 s each on 16 vCPUs (AMD EPYC, Intel Xeon).", "RPBE single point on a slab in our DFT code, with a search for lower electronic states, 2 runs (90 to 100 atoms): 38 to 54 s each on 16 vCPUs (AMD EPYC).", "searches for saddles and their ends with a learned potential, and not DFT (100 atoms): 23 s on one shared H100.", "rev-vdW-DF2 force constants of an adsorbate by finite differences in our DFT code, 2 runs (100 atoms): 874 to 1,114 s each on 16 vCPUs (Intel Xeon)."]}